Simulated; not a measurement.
{"formula": "K3Ca(PO4)2", "space_group": "C2/m", "property": "Bader charges", "method": {"name": "r²SCAN, with Bader's analysis of the density", "program": "our DFT code", "known_error": "In our tests on over 100 crystals, our DFT code's and VASP's mean charges of an element differed by 0.01 e in the median, and by about 0.3 e at most, in perchlorates, where our DFT code's match a calculation with all the electrons."}, "notes": ["Sites are numbered by element in the order of the structure's list, and are given only where an element's atoms differ by 0.05 e or more.", "A Bader charge is not an oxidation state: in a salt it's usually smaller, and in an alloy it also counts how the atoms share the space.", "Our own script averages the atoms' charges, and gives any maximum of the density on a bond between two like atoms of a non-metal or metalloid to those atoms.", "The remaining notes are on the crystal's structure and ground state.", "Where the moments lie on non-metals, the gap in r²SCAN can be far narrower than a hybrid functional's.", "r²SCAN can choose the wrong magnetic order, or give one to a crystal that really has none."], "caution": "The crystal's structure or ground state is in some doubt; see the notes after the results.", "structure": {"cell": {"a": 9.92, "b": 5.69, "c": 7.366, "beta": 96.02}, "sites": [["K", "2a", 0, 0, 0], ["K", "4i", 0.3291, 0, 0.3087], ["Ca", "2c", 0, 0, 0.5], ["P", "4i", 0.3469, 0, 0.7559], ["O", "4i", 0.1915, 0, 0.7158], ["O", "4i", 0.3761, 0, 0.9679], ["O", "8j", 0.0928, 0.279, 0.3242]], "relaxed_in": "r²SCAN", "starting_structure": "a calculated one from the Alexandria database"}, "values": {"mean_charges_e": {"K": 0.87, "Ca": 1.65, "P": 3.86, "O": -1.5}, "charges_of_unlike_sites_e": {"O1": -1.53, "O2": -1.29, "O3": -1.59}, "mean_basin_volumes_Å3": {"K": 18.8, "Ca": 11.5, "P": 2.8, "O": 16.7}}, "ground_state": {"method": "r²SCAN", "program": "our DFT code", "energy_above_hull_meV_per_atom": 32, "magnetic_order": "ferromagnetic", "kind_of_order_is_decided_in_this_method": false}, "notes_on_the_results": {"notes": ["The remaining notes are on the crystal's structure and ground state.", "The crystal's relaxation began in space group P-3m1 with 14 atoms in the primitive cell, and didn't keep that symmetry.", "The magnetic order is undecided, since the lowest states are too close to rank with confidence.", "The gap depends on the order: in r²SCAN and on the same k-points, another state, with opposed spins and no net moment, has a gap that is 0.14 eV wider."]}, "run_times": {"this_property": ["Our DFT code, r²SCAN single point with Bader charges (28 atoms, 144 k-points, spin-polarised): 40 s on 16 vCPUs (AMD EPYC)."]}}